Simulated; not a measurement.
{"formula": "Ba2Zn6Sn3", "space_group": "P-62m", "property": "plasma frequency and Fermi velocity", "method": {"name": "r²SCAN", "program": "The DFT code and BoltzTraP2 26.3.1", "known_error": "In our tests on 28 metals, its plasma frequencies missed the measured ones by 13% in the median and were mostly too high, most of all in the magnets Fe and FeSn, at 1.7 and 2.6 times the measured."}, "notes": ["BoltzTraP2 interpolated the bands from 80 irreducible k-points. The sums over the Fermi surface are at 300 K, without spin–orbit coupling. The plasma frequency is Drude's, unscreened. All electrons are taken to have one mean free path λ, which isn't calculated. Correlations that make electrons heavier are left out."], "structure": {"cell": {"a": 8.236, "c": 4.602}, "sites": [["Ba", "2c", "1/3", "2/3", 0], ["Zn", "3f", 0.1752, 0, 0], ["Zn", "3g", 0.6973, 0, 0.5], ["Sn", "3g", 0.3512, 0, 0.5]], "relaxed_in": "r²SCAN", "starting_structure": "a calculated one from the Alexandria database"}, "values": {"plasma_frequency_eV": 2.62, "rms_fermi_velocity_1e5_m_per_s": 5.22, "resistivity_times_mean_free_path_1e-16_ohm_m2": 38.7, "lowest_plasma_frequency_eV": 1.87, "highest_plasma_frequency_eV": 3.69, "resistivity_times_mean_free_path_along_best_axis_1e-16_ohm_m2": 19.2, "resistivity_times_mean_free_path_along_worst_axis_1e-16_ohm_m2": 78.6}, "ground_state": {"method": "r²SCAN", "program": "dft", "energy_above_hull_meV_per_atom": 82, "magnetic_order": "none"}, "notes_on_the_results": {"notes": ["The plasma frequency is 1.87 eV in the ab plane and 3.69 along c, with a root mean square of 2.62. On their own k-mesh, these sums have 0.24 states per eV and atom at the Fermi level.", "The resistivity times λ is 78.6 × 10⁻¹⁶ Ω m² in the ab plane and 19.2 along c, with a harmonic mean of 38.7."]}, "run_times": {"this_property": ["r²SCAN single point with band energies (11 atoms, 225 k-points, bands at 42 k-points): 47 s on 4 vCPUs (Intel Xeon).", "r²SCAN single point with band energies, 2 runs (11 atoms, 225 k-points): 8 s (bands at 80 k-points) and 19 s (bands at 320 k-points) on 16 vCPUs (AMD EPYC).", "BoltzTraP2, band interpolation and Boltzmann transport, 2 runs (11 atoms, 3 bands): 2 s (42 irreducible k-points) and 2 s (80 irreducible k-points) on 4 vCPUs (AMD EPYC).", "Together these used 11 vCPU-minutes."]}}